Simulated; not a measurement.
{"formula": "Ba6Sb3As", "space_group": "P2_1/c", "property": "band gap under pressure", "method": {"name": "r²SCAN+rVV10, from cells of slightly less and more volume with the shape and atoms relaxed, at 0 K", "program": "dft", "known_error": "In our tests of r²SCAN on nine mostly stiff crystals without moments, the gap's dE/d ln V was on average 1.0 eV from the measured one and its dE/dP 7 meV per GPa, though a soft crystal's error per GPa can be many times that."}, "notes": ["The slopes leave out spin–orbit coupling, which can change them.", "The remaining notes are on the crystal's structure and ground state.", "Without spin–orbit coupling, a narrow gap in r²SCAN+rVV10 of a compound of Sb, Te, Hg or Tl can be too wide as well as too narrow."], "caution": "Some of these results are doubtful; see the notes after them.", "values": {"gap_slope_with_pressure_meV_per_GPa": -0.5, "gap_slope_with_log_volume_eV": 0.01, "least_direct_gap_slope_with_log_volume_eV": 0.01, "hydrostatic_bulk_modulus_GPa": 23.9}, "structure": {"cell": {"a": 8.447, "b": 9.091, "c": 14.573, "beta": 125.28}, "sites": [["Ba", "4e", 0.1226, 0.1811, 0.431], ["Ba", "4e", 0.2501, 0.6938, 0.427], ["Ba", "4e", 0.4059, 0.0765, 0.2571], ["Sb", "2a", 0, 0, 0], ["Sb", "4e", 0.2208, 0.081, 0.749], ["As", "2d", 0.5, 0, 0.5]], "relaxed_in": "r²SCAN+rVV10", "starting_structure": "a calculated one from the Alexandria database"}, "ground_state": {"method": "r²SCAN+rVV10", "program": "dft", "energy_above_hull_meV_per_atom": 67, "band_gap_eV": 1.1, "band_gap_with_spin_orbit_eV": 1.04, "magnetic_order": "none"}, "notes_on_the_results": {"notes": ["With 2% less and more volume (steps of 0.02 in ln V), and the shape and atoms relaxed, the pressure changes by +0.49 and −0.47 GPa, which is a bulk modulus of 23.9 GPa. Each 1% of volume changes a by 0.29%, b by 0.11% and c by 0.52%, and the angles too.", "The r²SCAN+rVV10 gap changes by −3 meV when squeezed and by −2 meV when stretched, so dE/d ln V is 0.01 eV and dE/dP is −0.5 meV per GPa. The two sides differ, so that slope is rough.", "The gap stays direct, so the least direct gap has nearly the same slope.", "A slope of under 1 eV in the volume is within the method's error, so even its sign is unsure."]}, "run_times": {"this_property": ["r²SCAN+rVV10 relaxation in a fixed cell, 9 runs (20 atoms, 54 k-points): from 23 s to 58 s (both of those: 3 steps) on 16 vCPUs, summing to 6.5 min.", "r²SCAN+rVV10 single point with band energies, 3 runs (20 atoms, 12 k-points): from 21 s to 33 s (both of those: bands at 34 k-points) on 16 vCPUs (Intel Xeon), summing to 87 s.", "Together these used 2.1 vCPU-hours."]}}